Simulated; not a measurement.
{"formula": "Sr2Pd3ZnGa4", "space_group": "P-4m2", "property": "plasma frequency and Fermi velocity", "method": {"name": "r²SCAN", "program": "The DFT code and BoltzTraP2 26.3.1", "known_error": "In our tests on 28 metals, its plasma frequencies missed the measured ones by 13% in the median and were mostly too high, most of all in the magnets Fe and FeSn, at 1.7 and 2.6 times the measured."}, "notes": ["BoltzTraP2 interpolated the bands from 252 irreducible k-points. The sums over the Fermi surface are at 300 K, without spin–orbit coupling. The plasma frequency is Drude's, unscreened. All electrons are taken to have one mean free path λ, which isn't calculated. Correlations that make electrons heavier are left out."], "values": {"plasma_frequency_eV": 4.88, "rms_fermi_velocity_1e5_m_per_s": 6.44, "resistivity_times_mean_free_path_1e-16_ohm_m2": 13.8, "lowest_plasma_frequency_eV": 3.63, "highest_plasma_frequency_eV": 5.4, "resistivity_times_mean_free_path_along_best_axis_1e-16_ohm_m2": 11.0, "resistivity_times_mean_free_path_along_worst_axis_1e-16_ohm_m2": 27.8}, "structure": {"cell": {"a": 4.41, "c": 10.302}, "sites": [["Sr", "2g", 0, 0.5, 0.2478], ["Pd", "1a", 0, 0, 0], ["Pd", "2g", 0, 0.5, 0.6268], ["Zn", "1b", 0.5, 0.5, 0], ["Ga", "1c", 0.5, 0.5, 0.5], ["Ga", "1d", 0, 0, 0.5], ["Ga", "2g", 0, 0.5, 0.8746]], "relaxed_in": "r²SCAN", "starting_structure": "a calculated one from the Alexandria database"}, "ground_state": {"method": "r²SCAN", "program": "dft", "energy_above_hull_meV_per_atom": 30, "magnetic_order": "none"}, "notes_on_the_results": {"notes": ["The plasma frequency is 5.40 eV in the ab plane and 3.63 along c, with a root mean square of 4.88. On their own k-mesh, these sums have 0.44 states per eV and atom at the Fermi level.", "The resistivity times λ is 11.0 × 10⁻¹⁶ Ω m² in the ab plane and 27.8 along c, with a harmonic mean of 13.8."]}, "run_times": {"this_property": ["r²SCAN single point with band energies (10 atoms, 256 k-points, bands at 50 k-points): 23 s on 4 vCPUs (AMD EPYC).", "r²SCAN single point with band energies, 4 runs (10 atoms, 256 k-points): from 15 s (bands at 115 k-points) to 44 s (bands at 320 k-points) on 16 vCPUs (AMD EPYC), summing to 1.9 min.", "BoltzTraP2, band interpolation and Boltzmann transport, 3 runs (10 atoms, 8 bands): from 6 s (252 irreducible k-points) to 8 s (115 irreducible k-points) on 4 vCPUs (AMD EPYC), summing to 22 s.", "Together these used 33 vCPU-minutes."]}}